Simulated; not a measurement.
{"material": "amorphous Si₀.₇Ti₀.₃O₂ on InP", "family": "amorphous insulators on silicon, germanium and other cubic channels", "design": {"channel": "InP", "host": "Si", "guest": "Ti", "share": 0.3, "nitrogen": 0}, "what": "one periodic stack of amorphous Si₀.₇Ti₀.₃O₂ and InP(001), with two interfaces", "formula": "In48Ti15O112P40Si35", "method": "A stack is periodic, with two abrupt interfaces on InP(001), and has no native oxide, interlayer, hydrogen or fixed charge. Both of the channel's faces end in In. The insulator has just enough extra anions to take the electrons of the faces' cut bonds. The insulator was melted and quenched between the faces by the learned potential PET-MAD, with every mass set to 25 u, under restraints that keep the channel whole, its back bonds free of anions, the anions apart and the film unpolarised. Then r²SCAN relaxed it for up to about eight steps at one k-point, with the channel's inner planes held, and lined up the two sides by the potentials at their atoms. The insulator's edges are medians over 6 cells of the glass alone, which PET-MAD quenched and r²SCAN relaxed. They are from PBE0 with 1/ε∞ of exact exchange, in one snapshot of PET-MAD's zero-point and 300 K vibrations. The channel's edges are HSE06's at r²SCAN's lattice, with the valence edge raised as spin–orbit coupling raises r²SCAN's. The code is our DFT code, but for the channel's lattice and spin–orbit shift and the glass's ε∞, which are VASP's.", "check_against_measurements": {"summary": "This method failed its check, against internal photoemission from one group on 12 channels and photoemission from seven groups on silicon. Between channels, a change in the insulator's conduction edge over the channel's valence edge was 0.68 eV off (root mean square), where 0.5 was allowed and predicting no change gives 0.70. A change of insulator was 0.69 eV off for electrons, against 0.64, and 0.87 for holes, against 0.92. Without silica, both were about twice as far off as predicting no change. Against internal photoemission, the conduction edges of insulators other than silica lay 0.5 eV too low on silicon, on average, and 0.5 eV too high on germanium. Barriers for holes were 0.7 eV too high on average, and Al₂O₃'s and HfO₂'s on silicon 0.9 to 2.3 eV too high. Nine of the alloy channels weren't compared, SiGe among them. The channel's gap, which the barrier for electrons subtracts, is unchecked, as are the density, the permittivity and the bonds.", "properties": {}}, "caveats": ["The potential feels no long-range field, and it sets where the ions near the interface end up, and so the interface's dipole. Melting eight pairs again in r²SCAN moved their mean barriers by up to 0.7 eV, and the standard errors leave that out.", "A stack has a gap if r²SCAN gives it over 0.3 eV at its one k-point. The others are averaged in, and the mean is unsound if they are the majority.", "By our own rule, a cell is partly crystallised if its cations' strongest Bragg peak is over half a perfect crystal's. Glassy ones have 0.15 to 0.4 of it, and some lie between.", "The hybrid's gaps of these glasses can miss those of real films by about 2 eV either way. Silica's is 9.9 eV against a measured 8.9 (Afanas'ev and Stesmans, 2000)."], "this_stack": {"electron_barrier_ev": 2.365, "hole_barrier_ev": 3.518, "r2scan_gap_at_one_k_point_ev": 1.673}, "mean_of_all_stacks": {"electron_barrier_ev": 2.582, "hole_barrier_ev": 3.3, "percent_with_a_gap": 100.0}, "partly_crystallised": false, "strongest_bragg_peak_of_the_cations": 0.157, "mean_atom_of_the_channel_faces": {"bonds_to_insulator_anions": 2.438, "bonds_to_insulator_cations": 0.438, "bonds_along_the_face": 0.0, "share_with_under_four_bonds": 0.0}, "largest_force_left_ev_angstrom": 0.349, "quench_ps": 13.8, "structure_from_learned_potential": {"lattice_angstrom": [[11.81, 0.0, 0.0], [0.0, 11.81, 0.0], [0.0, 0.0, 32.751]], "sites_fractional": [["In", 0.0063, 0.0245, 0.4592], ["In", 0.314, 0.2935, 0.4454], ["In", 0.0012, 0.5037, 0.4463], ["In", 0.2559, 0.754, 0.4354], ["In", 0.5185, 0.9849, 0.4521], ["In", 0.7375, 0.2369, 0.4352], ["In", 0.5129, 0.5124, 0.4567], ["In", 0.7221, 0.7034, 0.4764], ["P", 0.1312, 0.3666, 0.4075], ["P", 0.3863, 0.1175, 0.4086], ["P", 0.1137, 0.8874, 0.4076], ["P", 0.3881, 0.6207, 0.3985], ["P", 0.6166, 0.3836, 0.402], ["P", 0.8879, 0.1196, 0.4028], ["P", 0.6456, 0.8587, 0.4103], ["P", 0.8616, 0.6313, 0.4116], ["In", 0.0043, 0.2509, 0.3597], ["In", 0.2493, 0.0012, 0.3618], ["In", 0.9939, 0.7511, 0.3631], ["In", 0.25, 0.4999, 0.3599], ["In", 0.4984, 0.2484, 0.3592], ["In", 0.7514, 0.9927, 0.3623], ["In", 0.51, 0.758, 0.3606], ["In", 0.7522, 0.5047, 0.3608], ["P", 0.125, 0.125, 0.3155], ["P", 0.375, 0.375, 0.3155], ["P", 0.125, 0.625, 0.3155], ["P", 0.375, 0.875, 0.3155], ["P", 0.625, 0.125, 0.3155], ["P", 0.875, 0.375, 0.3155], ["P", 0.625, 0.625, 0.3155], ["P", 0.875, 0.875, 0.3155], ["In", 0.0, 0.0, 0.2704], ["In", 0.25, 0.25, 0.2704], ["In", 0.0, 0.5, 0.2704], ["In", 0.25, 0.75, 0.2704], ["In", 0.5, 0.0, 0.2704], ["In", 0.75, 0.25, 0.2704], ["In", 0.5, 0.5, 0.2704], ["In", 0.75, 0.75, 0.2704], ["P", 0.125, 0.375, 0.2254], ["P", 0.375, 0.125, 0.2254], ["P", 0.125, 0.875, 0.2254], ["P", 0.375, 0.625, 0.2254], ["P", 0.625, 0.375, 0.2254], ["P", 0.875, 0.125, 0.2254], ["P", 0.625, 0.875, 0.2254], ["P", 0.875, 0.625, 0.2254], ["In", 0.0, 0.25, 0.1803], ["In", 0.25, 0.0, 0.1803], ["In", 0.0, 0.75, 0.1803], ["In", 0.25, 0.5, 0.1803], ["In", 0.5, 0.25, 0.1803], ["In", 0.75, 0.0, 0.1803], ["In", 0.5, 0.75, 0.1803], ["In", 0.75, 0.5, 0.1803], ["P", 0.125, 0.125, 0.1352], ["P", 0.375, 0.375, 0.1352], ["P", 0.125, 0.625, 0.1352], ["P", 0.375, 0.875, 0.1352], ["P", 0.625, 0.125, 0.1352], ["P", 0.875, 0.375, 0.1352], ["P", 0.625, 0.625, 0.1352], ["P", 0.875, 0.875, 0.1352], ["In", 0.9988, 0.0008, 0.0897], ["In", 0.2509, 0.2516, 0.0929], ["In", 0.9904, 0.5076, 0.0901], ["In", 0.2462, 0.7541, 0.0893], ["In", 0.4995, 0.0011, 0.0926], ["In", 0.7489, 0.2525, 0.0883], ["In", 0.5066, 0.4921, 0.0889], ["In", 0.7574, 0.7418, 0.0914], ["P", 0.1181, 0.3719, 0.051], ["P", 0.3777, 0.1296, 0.0503], ["P", 0.1288, 0.8873, 0.0433], ["P", 0.373, 0.62, 0.0467], ["P", 0.6206, 0.3643, 0.0406], ["P", 0.8699, 0.1192, 0.042], ["P", 0.6263, 0.8685, 0.0529], ["P", 0.8732, 0.63, 0.0394], ["In", 0.0266, 0.226, 0.0051], ["In", 0.2652, 0.013, 0.9987], ["In", 0.0025, 0.7688, 0.9971], ["In", 0.2217, 0.5173, 0.0081], ["In", 0.5077, 0.1944, 0.9932], ["In", 0.7403, 0.98, 0.0026], ["In", 0.4979, 0.7555, 0.0074], ["In", 0.7336, 0.4998, 0.9959], ["O", 0.3256, 0.6735, 0.4913], ["O", 0.6252, 0.2915, 0.7976], ["O", 0.0273, 0.0231, 0.6477], ["O", 0.8864, 0.4665, 0.9541], ["O", 0.9093, 0.8153, 0.7816], ["O", 0.9153, 0.7051, 0.5136], ["O", 0.1308, 0.6472, 0.981], ["Si", 0.623, 0.253, 0.6421], ["O", 0.6392, 0.4473, 0.7369], ["O", 0.1227, 0.3767, 0.8819], ["O", 0.0438, 0.9508, 0.837], ["Si", 0.4047, 0.8693, 0.7341], ["O", 0.538, 0.6785, 0.4868], ["O", 0.539, 0.8995, 0.7356], ["O", 0.9375, 0.8855, 0.5871], ["O", 0.2498, 0.8951, 0.847], ["O", 0.297, 0.169, 0.5888], ["O", 0.0842, 0.797, 0.6421], ["Si", 0.267, 0.8135, 0.8074], ["O", 0.7414, 0.8117, 0.5274], ["O", 0.5812, 0.117, 0.8547], ["Si", 0.6412, 0.8916, 0.544], ["O", 0.0836, 0.8657, 0.5196], ["O", 0.2936, 0.6037, 0.917], ["O", 0.3419, 0.9664, 0.7061], ["O", 0.6003, 0.8474, 0.5881], ["O", 0.3403, 0.1664, 0.7665], ["Si", 0.2586, 0.174, 0.8055], ["O", 0.9992, 0.2579, 0.941], ["O", 0.5708, 0.3478, 0.672], ["Si", 0.8594, 0.9336, 0.9184], ["O", 0.0425, 0.5109, 0.6565], ["O", 0.882, 0.9558, 0.4949], ["O", 0.5196, 0.1106, 0.7118], ["O", 0.4502, 0.3764, 0.5446], ["O", 0.2236, 0.5086, 0.5356], ["O", 0.8344, 0.3417, 0.4711], ["O", 0.3871, 0.8786, 0.9812], ["O", 0.7492, 0.0106, 0.9062], ["Si", 0.0368, 0.3908, 0.6314], ["Si", 0.3751, 0.6067, 0.7124], ["Ti", 0.8849, 0.921, 0.8198], ["Ti", 0.072, 0.127, 0.9191], ["O", 0.3874, 0.8548, 0.4625], ["O", 0.8956, 0.1709, 0.6106], ["O", 0.8096, 0.414, 0.7841], ["O", 0.0175, 0.5687, 0.9098], ["Si", 0.4155, 0.5563, 0.9005], ["O", 0.5967, 0.0432, 0.9754], ["Si", 0.5804, 0.3803, 0.9195], ["Ti", 0.3691, 0.1171, 0.7154], ["Si", 0.7095, 0.0636, 0.8619], ["O", 0.0527, 0.1597, 0.8635], ["O", 0.904, 0.8576, 0.8797], ["Si", 0.2543, 0.5566, 0.4911], ["Si", 0.0457, 0.9131, 0.6173], ["O", 0.6221, 0.2423, 0.5339], ["O", 0.3951, 0.7402, 0.7206], ["O", 0.9151, 0.3834, 0.606], ["O", 0.5175, 0.6498, 0.9038], ["O", 0.4404, 0.9999, 0.5928], ["O", 0.3894, 0.0894, 0.9579], ["O", 0.053, 0.2662, 0.6529], ["O", 0.2219, 0.6303, 0.6051], ["O", 0.6887, 0.4653, 0.9276], ["O", 0.5841, 0.8263, 0.9449], ["O", 0.5721, 0.9501, 0.6585], ["Si", 0.3038, 0.0004, 0.8733], ["O", 0.1838, 0.5147, 0.8207], ["O", 0.8238, 0.1855, 0.5424], ["O", 0.4196, 0.8006, 0.6304], ["O", 0.6806, 0.1096, 0.4757], ["O", 0.5903, 0.3436, 0.872], ["Si", 0.9231, 0.6006, 0.5448], ["Si", 0.7049, 0.35, 0.763], ["O", 0.539, 0.8867, 0.5097], ["Si", 0.7711, 0.1427, 0.7047], ["O", 0.6943, 0.1559, 0.6637], ["O", 0.9684, 0.0195, 0.9235], ["O", 0.8536, 0.485, 0.8582], ["O", 0.3126, 0.1131, 0.8456], ["O", 0.3394, 0.7044, 0.8205], ["O", 0.1403, 0.4099, 0.5986], ["O", 0.1598, 0.4246, 0.9596], ["O", 0.7009, 0.5216, 0.491], ["O", 0.1501, 0.7714, 0.7865], ["O", 0.286, 0.9934, 0.533], ["O", 0.5136, 0.2083, 0.6175], ["Ti", 0.0886, 0.87, 0.8859], ["O", 0.2563, 0.6074, 0.6863], ["Ti", 0.8265, 0.5389, 0.909], ["Si", 0.4949, 0.2669, 0.5196], ["Si", 0.6009, 0.4728, 0.6901], ["O", 0.2304, 0.3044, 0.8158], ["O", 0.1385, 0.1181, 0.9738], ["Si", 0.6371, 0.2439, 0.8436], ["O", 0.3617, 0.5408, 0.7557], ["O", 0.9166, 0.0683, 0.8005], ["O", 0.1397, 0.9666, 0.586], ["O", 0.481, 0.3003, 0.4721], ["O", 0.8437, 0.8789, 0.9638], ["O", 0.7221, 0.0203, 0.7199], ["Si", 0.0378, 0.0853, 0.8224], ["Ti", 0.9251, 0.8563, 0.5315], ["O", 0.3459, 0.8885, 0.7781], ["O", 0.9232, 0.4977, 0.5098], ["O", 0.3832, 0.7903, 0.5469], ["O", 0.0746, 0.8085, 0.9381], ["Si", 0.8358, 0.272, 0.583], ["O", 0.4089, 0.5094, 0.8537], ["Ti", 0.1411, 0.655, 0.9225], ["O", 0.3339, 0.4608, 0.4697], ["O", 0.4615, 0.4484, 0.9275], ["Si", 0.149, 0.979, 0.5362], ["O", 0.7834, 0.3867, 0.5518], ["O", 0.765, 0.1917, 0.8541], ["Ti", 0.3567, 0.7103, 0.5914], ["O", 0.0392, 0.5942, 0.5691], ["O", 0.4305, 0.5893, 0.5732], ["Ti", 0.7439, 0.4821, 0.6061], ["O", 0.1408, 0.1127, 0.7919], ["O", 0.7386, 0.9621, 0.8304], ["Ti", 0.4785, 0.9635, 0.9458], ["Si", 0.4665, 0.4615, 0.5828], ["Si", 0.9733, 0.1494, 0.6502], ["O", 0.0113, 0.3766, 0.813], ["O", 0.676, 0.0228, 0.5494], ["Si", 0.7977, 0.4308, 0.505], ["Si", 0.1356, 0.3906, 0.8334], ["Si", 0.3628, 0.073, 0.5617], ["O", 0.6141, 0.635, 0.9788], ["O", 0.4201, 0.9584, 0.8931], ["O", 0.1443, 0.5954, 0.4651], ["O", 0.3871, 0.4093, 0.6184], ["O", 0.488, 0.553, 0.6896], ["O", 0.4292, 0.1479, 0.527], ["Ti", 0.1148, 0.6518, 0.6679], ["O", 0.9023, 0.1447, 0.6927], ["O", 0.0439, 0.6812, 0.7158], ["Si", 0.5071, 0.9032, 0.6186], ["O", 0.7471, 0.6745, 0.9148], ["O", 0.7217, 0.3075, 0.6129], ["O", 0.5904, 0.2744, 0.9486], ["Si", 0.4372, 0.7741, 0.5001], ["O", 0.1302, 0.7342, 0.8718], ["Si", 0.7064, 0.1358, 0.5241], ["Si", 0.6189, 0.6967, 0.9331], ["Si", 0.1589, 0.5336, 0.5778], ["O", 0.749, 0.2485, 0.7344], ["Ti", 0.0171, 0.7084, 0.7695], ["Ti", 0.3276, 0.557, 0.8103], ["Ti", 0.368, 0.2567, 0.6263], ["Si", 0.5927, 0.9933, 0.7052], ["O", 0.321, 0.2153, 0.6762], ["O", 0.955, 0.5852, 0.7939], ["O", 0.5998, 0.4809, 0.5915], ["O", 0.7063, 0.5159, 0.6606], ["O", 0.1923, 0.0079, 0.9043], ["O", 0.0996, 0.0817, 0.5081], ["Si", 0.9071, 0.4666, 0.8122], ["O", 0.8194, 0.5946, 0.5773], ["Ti", 0.0445, 0.412, 0.928]]}, "structure_after_r2scan": {"lattice_angstrom": [[11.81, 0.0, 0.0], [0.0, 11.81, 0.0], [0.0, 0.0, 32.751]], "sites_fractional": [["In", 0.007, 0.0282, 0.4585], ["In", 0.3047, 0.2866, 0.4466], ["In", 0.0016, 0.5029, 0.4454], ["In", 0.2516, 0.7566, 0.4355], ["In", 0.5134, 0.986, 0.4521], ["In", 0.7384, 0.2392, 0.4361], ["In", 0.5011, 0.5253, 0.4512], ["In", 0.7256, 0.704, 0.475], ["P", 0.1296, 0.3642, 0.4075], ["P", 0.3808, 0.1148, 0.4076], ["P", 0.1097, 0.8883, 0.4073], ["P", 0.382, 0.6281, 0.3956], ["P", 0.6116, 0.3842, 0.4043], ["P", 0.8855, 0.1206, 0.4026], ["P", 0.6452, 0.8603, 0.4112], ["P", 0.8619, 0.6311, 0.4111], ["In", 0.0028, 0.2499, 0.3593], ["In", 0.2476, 0.999, 0.3612], ["In", 0.9929, 0.7495, 0.3628], ["In", 0.2475, 0.4969, 0.3597], ["In", 0.4959, 0.2467, 0.36], ["In", 0.7501, 0.9922, 0.3623], ["In", 0.5132, 0.7621, 0.3601], ["In", 0.7503, 0.5028, 0.3616], ["P", 0.125, 0.125, 0.3155], ["P", 0.375, 0.375, 0.3155], ["P", 0.125, 0.625, 0.3155], ["P", 0.375, 0.875, 0.3155], ["P", 0.625, 0.125, 0.3155], ["P", 0.875, 0.375, 0.3155], ["P", 0.625, 0.625, 0.3155], ["P", 0.875, 0.875, 0.3155], ["In", 0.0, 0.0, 0.2704], ["In", 0.25, 0.25, 0.2704], ["In", 0.0, 0.5, 0.2704], ["In", 0.25, 0.75, 0.2704], ["In", 0.5, 0.0, 0.2704], ["In", 0.75, 0.25, 0.2704], ["In", 0.5, 0.5, 0.2704], ["In", 0.75, 0.75, 0.2704], ["P", 0.125, 0.375, 0.2254], ["P", 0.375, 0.125, 0.2254], ["P", 0.125, 0.875, 0.2254], ["P", 0.375, 0.625, 0.2254], ["P", 0.625, 0.375, 0.2254], ["P", 0.875, 0.125, 0.2254], ["P", 0.625, 0.875, 0.2254], ["P", 0.875, 0.625, 0.2254], ["In", 0.0, 0.25, 0.1803], ["In", 0.25, 0.0, 0.1803], ["In", 0.0, 0.75, 0.1803], ["In", 0.25, 0.5, 0.1803], ["In", 0.5, 0.25, 0.1803], ["In", 0.75, 0.0, 0.1803], ["In", 0.5, 0.75, 0.1803], ["In", 0.75, 0.5, 0.1803], ["P", 0.125, 0.125, 0.1352], ["P", 0.375, 0.375, 0.1352], ["P", 0.125, 0.625, 0.1352], ["P", 0.375, 0.875, 0.1352], ["P", 0.625, 0.125, 0.1352], ["P", 0.875, 0.375, 0.1352], ["P", 0.625, 0.625, 0.1352], ["P", 0.875, 0.875, 0.1352], ["In", 0.9957, 0.0035, 0.0892], ["In", 0.2487, 0.2533, 0.0926], ["In", 0.9907, 0.5073, 0.0904], ["In", 0.2466, 0.7535, 0.0888], ["In", 0.4969, 0.0033, 0.0917], ["In", 0.7475, 0.2529, 0.0881], ["In", 0.5042, 0.4938, 0.0889], ["In", 0.7544, 0.7455, 0.0914], ["P", 0.1145, 0.3714, 0.0494], ["P", 0.3764, 0.1346, 0.0488], ["P", 0.1289, 0.8901, 0.0437], ["P", 0.3721, 0.6193, 0.0447], ["P", 0.6168, 0.365, 0.0405], ["P", 0.8656, 0.1197, 0.0404], ["P", 0.6219, 0.8686, 0.0515], ["P", 0.8727, 0.6322, 0.0402], ["In", 0.0197, 0.2295, 0.0022], ["In", 0.2574, 0.0213, 0.9983], ["In", 0.0093, 0.7625, 0.9996], ["In", 0.2244, 0.5099, 0.0052], ["In", 0.5069, 0.201, 0.9909], ["In", 0.7339, 0.9806, 0.0008], ["In", 0.4919, 0.7587, 0.0053], ["In", 0.7273, 0.51, 0.9996], ["O", 0.3267, 0.6721, 0.4903], ["O", 0.6068, 0.2901, 0.794], ["O", 0.0314, 0.0247, 0.6471], ["O", 0.8244, 0.4765, 0.9482], ["O", 0.9109, 0.8094, 0.7766], ["O", 0.9137, 0.7078, 0.5121], ["O", 0.1398, 0.6485, 0.9817], ["Si", 0.6259, 0.2452, 0.6404], ["O", 0.6426, 0.4431, 0.7344], ["O", 0.138, 0.3729, 0.8757], ["O", 0.0376, 0.9461, 0.8355], ["Si", 0.4102, 0.8622, 0.7325], ["O", 0.5393, 0.6789, 0.4851], ["O", 0.5429, 0.8973, 0.7374], ["O", 0.939, 0.8867, 0.587], ["O", 0.2471, 0.8912, 0.8434], ["O", 0.3012, 0.1595, 0.5873], ["O", 0.0923, 0.7997, 0.6396], ["Si", 0.2642, 0.8075, 0.8053], ["O", 0.7425, 0.8162, 0.5255], ["O", 0.5598, 0.0823, 0.8365], ["Si", 0.6414, 0.8926, 0.5434], ["O", 0.0827, 0.8662, 0.5188], ["O", 0.2784, 0.5919, 0.9137], ["O", 0.3509, 0.9566, 0.7024], ["O", 0.6059, 0.845, 0.5876], ["O", 0.3414, 0.1482, 0.766], ["Si", 0.2538, 0.1649, 0.8028], ["O", 0.9913, 0.2605, 0.937], ["O", 0.574, 0.3403, 0.6702], ["Si", 0.8358, 0.9308, 0.9135], ["O", 0.047, 0.5124, 0.6549], ["O", 0.8851, 0.9654, 0.4966], ["O", 0.5241, 0.1051, 0.7106], ["O", 0.4419, 0.357, 0.545], ["O", 0.2137, 0.5097, 0.5326], ["O", 0.8428, 0.3456, 0.4691], ["O", 0.3787, 0.8881, 0.9826], ["O", 0.7203, 0.993, 0.897], ["Si", 0.0356, 0.3926, 0.6301], ["Si", 0.3818, 0.6028, 0.709], ["Ti", 0.8829, 0.9131, 0.8152], ["Ti", 0.0538, 0.1233, 0.9168], ["O", 0.3862, 0.8538, 0.4625], ["O", 0.9006, 0.171, 0.6093], ["O", 0.8013, 0.4034, 0.7865], ["O", 0.026, 0.5549, 0.9163], ["Si", 0.3996, 0.546, 0.8974], ["O", 0.5905, 0.0465, 0.9734], ["Si", 0.5496, 0.3588, 0.9088], ["Ti", 0.3727, 0.1068, 0.714], ["Si", 0.6875, 0.0429, 0.8516], ["O", 0.0446, 0.1562, 0.861], ["O", 0.8921, 0.8542, 0.8766], ["Si", 0.2535, 0.5566, 0.4889], ["Si", 0.0489, 0.9157, 0.6162], ["O", 0.6251, 0.2441, 0.5298], ["O", 0.4099, 0.7337, 0.7183], ["O", 0.9109, 0.3839, 0.607], ["O", 0.4927, 0.6448, 0.9037], ["O", 0.4351, 0.9846, 0.5963], ["O", 0.3827, 0.098, 0.9564], ["O", 0.0552, 0.2687, 0.652], ["O", 0.2216, 0.626, 0.6036], ["O", 0.6492, 0.4454, 0.8934], ["O", 0.5642, 0.8194, 0.945], ["O", 0.5766, 0.9379, 0.6596], ["Si", 0.289, 0.9948, 0.8722], ["O", 0.1826, 0.5115, 0.8133], ["O", 0.8255, 0.1823, 0.5414], ["O", 0.4316, 0.7808, 0.6304], ["O", 0.6844, 0.1055, 0.4746], ["O", 0.523, 0.2838, 0.8682], ["Si", 0.922, 0.6038, 0.5437], ["Si", 0.6991, 0.344, 0.7624], ["O", 0.5375, 0.8854, 0.5099], ["Si", 0.774, 0.139, 0.7042], ["O", 0.6994, 0.1509, 0.6627], ["O", 0.9402, 0.0241, 0.9192], ["O", 0.8705, 0.4905, 0.8559], ["O", 0.2976, 0.1102, 0.8456], ["O", 0.3378, 0.699, 0.8186], ["O", 0.1326, 0.4099, 0.5947], ["O", 0.1662, 0.4049, 0.9584], ["O", 0.7116, 0.5256, 0.4908], ["O", 0.1473, 0.7626, 0.7852], ["O", 0.2898, 0.9831, 0.5326], ["O", 0.5166, 0.1965, 0.6169], ["Ti", 0.0683, 0.8647, 0.8865], ["O", 0.2633, 0.6098, 0.683], ["Ti", 0.7772, 0.5247, 0.8996], ["Si", 0.4928, 0.2522, 0.519], ["Si", 0.6042, 0.466, 0.6875], ["O", 0.2303, 0.2987, 0.8082], ["O", 0.1236, 0.1135, 0.9706], ["Si", 0.601, 0.2178, 0.8359], ["O", 0.3664, 0.5351, 0.7517], ["O", 0.9112, 0.0633, 0.798], ["O", 0.1397, 0.9715, 0.5844], ["O", 0.4665, 0.2777, 0.4721], ["O", 0.8188, 0.8789, 0.9586], ["O", 0.7271, 0.0153, 0.719], ["Si", 0.0322, 0.0796, 0.8202], ["Ti", 0.9244, 0.8595, 0.5314], ["O", 0.3411, 0.8794, 0.7743], ["O", 0.931, 0.4986, 0.5099], ["O", 0.3879, 0.7822, 0.5472], ["O", 0.0545, 0.804, 0.9385], ["Si", 0.8375, 0.2698, 0.5817], ["O", 0.4029, 0.5019, 0.8501], ["Ti", 0.1353, 0.655, 0.923], ["O", 0.3339, 0.4592, 0.4687], ["O", 0.4394, 0.4337, 0.9228], ["Si", 0.1519, 0.9779, 0.5347], ["O", 0.79, 0.3836, 0.5501], ["O", 0.7304, 0.1773, 0.8501], ["Ti", 0.3611, 0.6988, 0.5907], ["O", 0.0363, 0.6033, 0.5693], ["O", 0.4235, 0.5738, 0.5697], ["Ti", 0.7421, 0.4783, 0.6032], ["O", 0.135, 0.1055, 0.7893], ["O", 0.7339, 0.9458, 0.8213], ["Ti", 0.467, 0.9697, 0.9459], ["Si", 0.4634, 0.4479, 0.581], ["Si", 0.9768, 0.151, 0.6495], ["O", 0.0114, 0.3707, 0.8089], ["O", 0.6732, 0.0244, 0.5493], ["Si", 0.8052, 0.4327, 0.5039], ["Si", 0.1386, 0.3865, 0.8266], ["Si", 0.3672, 0.0587, 0.5626], ["O", 0.604, 0.6253, 0.9753], ["O", 0.4043, 0.9579, 0.894], ["O", 0.1465, 0.5979, 0.4616], ["O", 0.388, 0.399, 0.6185], ["O", 0.4919, 0.5463, 0.6858], ["O", 0.4453, 0.1262, 0.5295], ["Ti", 0.1213, 0.6535, 0.6645], ["O", 0.9049, 0.1463, 0.6919], ["O", 0.0484, 0.6838, 0.7118], ["Si", 0.5116, 0.8903, 0.6197], ["O", 0.7168, 0.6692, 0.9066], ["O", 0.7203, 0.301, 0.6099], ["O", 0.5905, 0.2858, 0.9467], ["Si", 0.4381, 0.7724, 0.4995], ["O", 0.1184, 0.7326, 0.8719], ["Si", 0.7078, 0.1343, 0.5228], ["Si", 0.5983, 0.6916, 0.9305], ["Si", 0.1532, 0.5349, 0.5755], ["O", 0.7471, 0.2416, 0.7348], ["Ti", 0.0167, 0.7015, 0.7654], ["Ti", 0.3281, 0.5529, 0.8058], ["Ti", 0.3711, 0.2455, 0.6255], ["Si", 0.597, 0.9871, 0.7055], ["O", 0.3221, 0.204, 0.6752], ["O", 0.9508, 0.5748, 0.7862], ["O", 0.5972, 0.4706, 0.588], ["O", 0.7077, 0.5096, 0.6576], ["O", 0.1742, 0.9982, 0.9022], ["O", 0.1092, 0.0819, 0.5058], ["Si", 0.9069, 0.4611, 0.8093], ["O", 0.816, 0.593, 0.5751], ["Ti", 0.0615, 0.4033, 0.9219]]}, "definitions": "The barrier for holes is the channel's valence edge less the insulator's, and that for electrons is the insulator's conduction edge less the channel's. By our own rule, the glass's valence edge passes over one filled level for every 20 anions, which in oxides usually puts it 0.2 to 0.7 eV under the highest, and with nitrogen can put it further. Its conduction edge passes over up to as many empty levels that are spread over fewer than ten atoms.", "run_times": ["r²SCAN and HSE06 on the channel's crystal in our DFT code (8 atoms): 28 s on 16 vCPUs (AMD EPYC).", "melt, quench and vibrations of the glass with PET-MAD, 6 runs (111 atoms): 951 to 2,157 s each on 4 vCPUs (AMD EPYC, Intel Xeon).", "r²SCAN relaxation of the glass in our DFT code, 6 runs (111 atoms): 108 to 285 s each on 16 vCPUs (AMD EPYC).", "levels of the glass in our DFT code, once with HSE06 and twice with dielectric-dependent PBE0, 6 runs (111 atoms): 272 to 908 s each on 16 vCPUs (AMD EPYC, Intel Xeon).", "melt and quench of the insulator on the channel with PET-MAD, 10 runs (250 atoms): 1,313 to 2,666 s each on 16 vCPUs (AMD EPYC).", "r²SCAN relaxation of the stack in our DFT code, 10 runs (250 atoms): 185 to 471 s each on 16 vCPUs (AMD EPYC, Intel Xeon)."]}